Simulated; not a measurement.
{"material": "Pb(111) on Mo₂N(001) (anti-anatase structure)", "family": "metal films on conducting carbides and nitrides", "design": {"metal": "Pb(111)", "substrate": "Mo2N(001)"}, "interface": "Pb(111) on Mo₂N(001) (anti-anatase structure)", "metal_structure": "fcc", "model": "A clean film on a clean face, at 0 K. It is strained to a common cell with at least six of its atoms to a layer, and never to a smaller one or a multiple of that, even where the two lattices match, so it usually meets the face at many different sites. The work of adhesion is the work to part them, or twice the metal's surface energy if that is less. The contact angle follows from it by the Young–Dupré equation.", "method": "r²SCAN+rVV10 with PAW at 450 eV, in the DFT code. The learned potential PET-MAD searched for the face's reconstruction and the film's placing, and DFT relaxed the lowest that it found, with the ceramic's lower half held and the film's outer layers rigid. There is no dipole correction. Each material's crystal and surface energy, and an insulator's band edges, were calculated once beforehand, and aren't among this design's timed runs.", "check_against_measurements": {"summary": "The work of adhesion was compared with published wetting, mostly read at second hand (Samsonov 1980, Xiao 1996, Nicholas 1998, Frage 2002, and others). Nearly all is of liquid drops, whose works were divided by 0.78, the median ratio of the liquids' measured tensions to the calculated surface energies. Only six pairs on these crystals were scored, too few for a verdict. Changes between Ag, Cu, Co and Ni on TiN were 0.89 J/m² off, against 1.68 for predicting none. The one change of substrate was 2.7 J/m² off, against a single doubtful angle for Co on ZrN, so the least change is supported only for a change of metal. On TiN and TiC, Ag, Cu, Co and Sn came out 0.5 to 1.2 J/m² too high. Pairs that reacted in the laboratory or were disputed were left out, though some are allowed here, such as Co on TiC. The angle was not scored, and the height is unchecked. Those six are all on the rock salt structure. Two that were found later, Cu on Mo₂C and Ag on Ti₂SnC, were missed by 0.1 and 0.2 J/m². The second was calculated to wet fully, so its value is just twice silver's surface energy. The other structures are unchecked, as are films of Sb, Bi and compounds.", "properties": {"work of adhesion": {"bar": "missed, with an error in a change of 1.30 J/m² where at most 0.45 was allowed, on 4 independent changes where 8 were needed", "least_change_taken_as_resolved": "1.5 J/m²"}}}, "known_limit": "The work to part is the strained film's, while the metal's surface energy is the unstrained one. The contact angle, the cap on the work of adhesion and any interface energy therefore mix the two, and may be biased where the strain changes the film's area by over 5%, as it does in this cell. The size of that bias wasn't calculated.", "work_of_adhesion_J_per_m2": 0.93, "work_to_part_J_per_m2": 1.7, "work_to_part_before_sides_relax_J_per_m2": 2.09, "work_to_part_by_PET_MAD_J_per_m2": 1.37, "contact_angle_degrees": 0, "metal_surface_energy_J_per_m2": 0.47, "ceramic_surface_energy_mean_of_both_faces_J_per_m2": 2.3, "first_layer_above_highest_ceramic_atom_angstrom": 2.4, "first_layer_to_nearest_ceramic_atom": {"Pb–Mo": {"least_angstrom": 2.93, "mean_angstrom": 3.15}, "Pb–N": {"least_angstrom": 2.84, "mean_angstrom": 3.14}}, "in_the_top_angstrom_of_a_cell_of_the_bare_face": "1 N and 2 Mo", "area_angstrom2": 90.2, "film_principal_strains": [-0.0099, -0.0473], "angle_as_laid_between_film_shortest_in_plane_bond_and_face_shortest_repeat_degrees": 15.9, "k_mesh": [4, 2, 1], "crystals": ["Mo₂N is indexed in I41/amd, with a = 4.248 Å, c = 7.903 Å, as DFT relaxed it. It started from the Crystallography Open Database's entry 1541975, which PET-MAD relaxed first."], "structure_relaxed_by_PET_MAD": {"cell_angstrom": [[4.248, 4.248, 0.0], [-8.495, 12.743, 0.0], [0.0, 0.0, 33.046]], "elements": ["Mo", "Mo", "Mo", "Mo", "Mo", "N", "N", "N", "N", "N", "Mo", "Mo", "Mo", "Mo", "Mo", "Mo", "Mo", "Mo", "Mo", "Mo", "N", "N", "N", "N", "N", "Mo", "Mo", "Mo", "Mo", "Mo", "Mo", "Mo", "Mo", "Mo", "Mo", "N", "N", "N", "N", "N", "Mo", "Mo", "Mo", "Mo", "Mo", "Mo", "Mo", "Mo", "Mo", "Mo", "N", "N", "N", "N", "N", "Mo", "Mo", "Mo", "Mo", "Mo", "Mo", "Mo", "Mo", "Mo", "Mo", "N", "N", "N", "N", "N", "Mo", "Mo", "Mo", "Mo", "Mo", "Mo", "Mo", "Mo", "Mo", "Mo", "N", "N", "N", "N", "N", "Mo", "Mo", "Mo", "Mo", "Mo", "Pb", "Pb", "Pb", "Pb", "Pb", "Pb", "Pb", "Pb", "Pb", "Pb", "Pb", "Pb", "Pb", "Pb", "Pb", "Pb", "Pb", "Pb", "Pb", "Pb", "Pb", "Pb", "Pb", "Pb", "Pb", "Pb", "Pb", "Pb", "Pb", "Pb", "Pb", "Pb", "Pb", "Pb", "Pb", "Pb"], "positions_angstrom": [[-4.236, 8.496, 5.77], [-4.236, 12.744, 5.77], [-8.483, 12.744, 5.77], [0.012, 4.249, 5.77], [0.012, 8.496, 5.77], [-4.248, 10.618, 5.5], [-4.248, 14.866, 5.5], [-0.001, 2.123, 5.5], [-0.001, 6.371, 5.5], [-0.001, 10.618, 5.5], [-2.124, 10.621, 5.861], [-6.372, 10.621, 5.861], [2.124, 2.125, 5.861], [2.124, 6.373, 5.861], [-2.124, 6.373, 5.861], [-2.12, 8.494, 7.546], [-2.12, 12.741, 7.546], [-6.368, 12.741, 7.546], [2.127, 4.246, 7.546], [-2.12, 4.246, 7.546], [-4.248, 8.495, 7.765], [-4.248, 12.742, 7.765], [4.247, 4.247, 7.765], [-0.001, 4.247, 7.765], [-0.001, 8.495, 7.765], [-4.254, 10.619, 7.66], [-4.254, 14.867, 7.66], [-0.006, 2.124, 7.66], [-0.006, 6.371, 7.66], [-0.006, 10.619, 7.66], [-2.124, 10.619, 9.612], [-6.372, 10.619, 9.612], [2.124, 2.124, 9.612], [2.124, 6.372, 9.612], [-2.124, 6.372, 9.612], [-2.124, 8.496, 9.722], [-2.124, 12.743, 9.722], [-6.372, 12.743, 9.722], [2.124, 4.248, 9.722], [-2.124, 4.248, 9.722], [-4.248, 8.496, 9.832], [-4.248, 12.743, 9.832], [0.0, 0.0, 9.832], [-0.0, 4.248, 9.832], [-0.0, 8.496, 9.832], [-4.247, 10.603, 11.499], [-4.244, 14.898, 11.497], [-0.002, 2.092, 11.503], [0.004, 6.391, 11.498], [-4.247, 6.366, 11.489], [-2.13, 10.633, 11.709], [-6.372, 10.631, 11.72], [2.121, 2.136, 11.702], [2.118, 6.384, 11.722], [-2.124, 6.383, 11.706], [-2.121, 8.511, 11.775], [-2.116, 12.764, 11.772], [-6.397, 12.748, 11.78], [2.148, 4.272, 11.776], [-2.134, 4.254, 11.776], [-4.263, 8.505, 13.698], [-4.238, 12.762, 13.766], [4.253, 4.257, 13.611], [-0.005, 4.26, 13.772], [0.022, 8.505, 13.682], [-4.254, 10.638, 13.589], [-4.237, 14.863, 13.569], [-0.007, 2.147, 13.58], [0.013, 6.371, 13.587], [-4.247, 6.381, 13.546], [-2.13, 10.689, 13.834], [-6.362, 10.626, 13.87], [2.123, 2.149, 13.824], [2.122, 6.429, 13.876], [-2.114, 6.361, 13.83], [-2.119, 8.508, 15.556], [-2.107, 12.746, 15.67], [-6.404, 12.774, 15.591], [2.164, 4.244, 15.596], [-2.143, 4.285, 15.663], [-4.241, 8.544, 15.755], [-4.254, 12.756, 15.859], [-8.493, 12.774, 15.654], [0.007, 4.304, 15.865], [-0.008, 8.527, 15.731], [-4.187, 10.673, 15.661], [-4.292, 14.841, 15.623], [0.05, 2.221, 15.636], [-0.062, 6.389, 15.659], [0.007, 10.672, 15.588], [-2.939, 15.731, 18.192], [0.217, 16.781, 18.672], [-0.734, 13.445, 18.525], [-5.519, 18.214, 18.229], [-2.114, 19.11, 17.845], [-7.73, 20.481, 18.487], [-4.458, 21.381, 18.67], [-6.103, 27.304, 17.864], [-6.616, 23.651, 17.86], [-2.701, 16.052, 21.408], [-3.643, 12.821, 21.903], [-0.257, 13.643, 21.777], [-5.071, 18.443, 21.442], [-6.059, 15.113, 21.056], [-7.507, 20.895, 21.734], [-4.084, 21.774, 21.902], [-9.903, 23.181, 21.012], [-6.48, 24.013, 21.01], [-1.219, 17.53, 24.685], [-2.163, 14.226, 24.685], [-3.107, 10.923, 24.685], [-3.579, 19.89, 24.685], [-4.523, 16.586, 24.685], [-5.939, 22.25, 24.685], [-6.883, 18.946, 24.685], [-8.298, 24.61, 24.685], [-9.242, 21.306, 24.685], [-4.051, 14.698, 27.546], [-0.747, 15.642, 27.546], [-1.691, 12.338, 27.546], [-6.411, 17.058, 27.546], [-3.107, 18.002, 27.546], [-8.77, 19.418, 27.546], [-5.467, 20.362, 27.546], [-6.883, 26.026, 27.546], [-7.827, 22.722, 27.546]]}, "structure_relaxed_by_DFT": {"cell_angstrom": [[4.248, 4.248, 0.0], [-8.495, 12.743, 0.0], [0.0, 0.0, 33.046]], "elements": ["Mo", "Mo", "Mo", "Mo", "Mo", "N", "N", "N", "N", "N", "Mo", "Mo", "Mo", "Mo", "Mo", "Mo", "Mo", "Mo", "Mo", "Mo", "N", "N", "N", "N", "N", "Mo", "Mo", "Mo", "Mo", "Mo", "Mo", "Mo", "Mo", "Mo", "Mo", "N", "N", "N", "N", "N", "Mo", "Mo", "Mo", "Mo", "Mo", "Mo", "Mo", "Mo", "Mo", "Mo", "N", "N", "N", "N", "N", "Mo", "Mo", "Mo", "Mo", "Mo", "Mo", "Mo", "Mo", "Mo", "Mo", "N", "N", "N", "N", "N", "Mo", "Mo", "Mo", "Mo", "Mo", "Mo", "Mo", "Mo", "Mo", "Mo", "N", "N", "N", "N", "N", "Mo", "Mo", "Mo", "Mo", "Mo", "Pb", "Pb", "Pb", "Pb", "Pb", "Pb", "Pb", "Pb", "Pb", "Pb", "Pb", "Pb", "Pb", "Pb", "Pb", "Pb", "Pb", "Pb", "Pb", "Pb", "Pb", "Pb", "Pb", "Pb", "Pb", "Pb", "Pb", "Pb", "Pb", "Pb", "Pb", "Pb", "Pb", "Pb", "Pb", "Pb"], "positions_angstrom": [[-4.236, 8.496, 5.77], [-4.236, 12.744, 5.77], [-8.483, 12.744, 5.77], [0.012, 4.249, 5.77], [0.012, 8.496, 5.77], [-4.248, 10.618, 5.5], [-4.248, 14.866, 5.5], [-0.001, 2.123, 5.5], [-0.001, 6.371, 5.5], [-0.001, 10.618, 5.5], [-2.124, 10.621, 5.861], [-6.372, 10.621, 5.861], [2.124, 2.125, 5.861], [2.124, 6.373, 5.861], [-2.124, 6.373, 5.861], [-2.12, 8.494, 7.546], [-2.12, 12.741, 7.546], [-6.368, 12.741, 7.546], [2.127, 4.246, 7.546], [-2.12, 4.246, 7.546], [-4.248, 8.495, 7.765], [-4.248, 12.742, 7.765], [4.247, 4.247, 7.765], [-0.001, 4.247, 7.765], [-0.001, 8.495, 7.765], [-4.254, 10.619, 7.66], [-4.254, 14.867, 7.66], [-0.006, 2.124, 7.66], [-0.006, 6.371, 7.66], [-0.006, 10.619, 7.66], [-2.124, 10.619, 9.612], [-6.372, 10.619, 9.612], [2.124, 2.124, 9.612], [2.124, 6.372, 9.612], [-2.124, 6.372, 9.612], [-2.124, 8.496, 9.722], [-2.124, 12.743, 9.722], [-6.372, 12.743, 9.722], [2.124, 4.248, 9.722], [-2.124, 4.248, 9.722], [-4.248, 8.496, 9.832], [-4.248, 12.743, 9.832], [0.0, 0.0, 9.832], [0.0, 4.248, 9.832], [0.0, 8.496, 9.832], [-4.25, 10.608, 11.503], [-4.245, 14.887, 11.496], [-0.0, 2.105, 11.499], [0.002, 6.386, 11.505], [-4.248, 6.369, 11.463], [-2.13, 10.632, 11.715], [-6.369, 10.627, 11.734], [2.125, 2.133, 11.723], [2.124, 6.381, 11.738], [-2.12, 6.375, 11.713], [-2.125, 8.506, 11.786], [-2.134, 12.762, 11.791], [-6.385, 12.749, 11.79], [2.136, 4.267, 11.794], [-2.116, 4.248, 11.79], [-4.27, 8.47, 13.651], [-4.232, 12.767, 13.756], [4.252, 4.252, 13.588], [-0.014, 4.248, 13.759], [0.027, 8.526, 13.63], [-4.254, 10.634, 13.601], [-4.242, 14.875, 13.577], [-0.004, 2.138, 13.584], [0.009, 6.377, 13.602], [-4.249, 6.378, 13.514], [-2.137, 10.68, 13.826], [-6.357, 10.628, 13.877], [2.124, 2.149, 13.842], [2.122, 6.422, 13.881], [-2.11, 6.357, 13.825], [-2.118, 8.521, 15.513], [-2.074, 12.759, 15.618], [-6.416, 12.765, 15.582], [2.179, 4.279, 15.58], [-2.175, 4.295, 15.622], [-4.234, 8.535, 15.697], [-4.232, 12.75, 15.856], [-8.49, 12.765, 15.618], [0.0, 4.296, 15.86], [-0.011, 8.521, 15.671], [-4.183, 10.687, 15.664], [-4.273, 14.807, 15.644], [0.03, 2.237, 15.651], [-0.057, 6.35, 15.669], [0.004, 10.661, 15.576], [-3.051, 15.753, 18.233], [0.092, 16.71, 18.696], [-0.858, 13.436, 18.475], [-5.535, 18.119, 18.249], [-2.133, 19.09, 17.831], [-7.734, 20.412, 18.444], [-4.511, 21.305, 18.687], [-6.131, 27.265, 17.846], [-6.636, 23.646, 17.833], [-2.676, 16.105, 21.398], [-3.6, 12.812, 21.826], [-0.238, 13.677, 21.63], [-5.034, 18.453, 21.38], [-6.027, 15.13, 20.992], [-7.442, 20.896, 21.642], [-4.078, 21.775, 21.822], [-9.831, 23.173, 20.95], [-6.468, 24.05, 20.955], [-1.306, 17.452, 24.501], [-2.25, 14.148, 24.501], [-3.194, 10.844, 24.501], [-3.666, 19.812, 24.501], [-4.61, 16.508, 24.501], [-6.026, 22.172, 24.501], [-6.97, 18.868, 24.501], [-8.386, 24.531, 24.501], [-9.33, 21.228, 24.501], [-4.138, 14.62, 27.361], [-0.834, 15.564, 27.361], [-1.778, 12.26, 27.361], [-6.498, 16.98, 27.361], [-3.194, 17.924, 27.361], [-8.858, 19.34, 27.361], [-5.554, 20.284, 27.361], [-6.97, 25.947, 27.361], [-7.914, 22.644, 27.361]]}, "work_of_adhesion_is_capped": "The calculated work to part is larger than the metal's own work of cohesion, so the work of adhesion is the latter. The work to part is the interface's, and a margin of under about 0.1 J/m² doesn't settle which would break first.", "run_times": ["search of a film's placings with PET-MAD (126 atoms): 102 s on 16 vCPUs (AMD EPYC).", "r²SCAN+rVV10 relaxation of a slab, 5 runs (36 to 126 atoms): 51 to 744 s each on 16 vCPUs (AMD EPYC, Intel Xeon)."]}